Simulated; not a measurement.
{"formula": "SrAl2", "space_group": "P4/nmm", "property": "optical response and colour of a metal", "method": {"name": "r²SCAN", "program": "dft", "known_error": "In our tests on 21 metals, its reflectance near 633 nm missed the measured one by 4 percentage points in the median, but by 19 to 28 in copper, TiN and AuAl₂, and in an earlier test by 38 in VN."}, "notes": ["The spectrum is that of independent particles, without local fields or spin–orbit coupling. The free electrons' damping isn't calculated, but taken as 0.1 eV. The transitions between bands are smeared by 0.1 eV, and their lifetimes, which would smooth peaks and dips, are left out.", "A reflectance is a flat surface's at normal incidence, and the colour is that of its mirror reflection in daylight. They and ε are means over polarisations. The film is free-standing and has that mean ε, and the sunlight is AM1.5G. The sphere is far smaller than the wavelength, and a value for a range is a mean over photon energy. The dip is the lowest clear local minimum from 390 to 750 nm, and its place is only rough.", "The lowest plasmon is taken as the first energy at which ε₁ rises through zero with an ε₂ under 2, or under 5 if that zero is sharp. The strongest peak of energy loss can lie far higher. Over 8 eV ε₁ often grazes zero, so the plasmon can be many eV wide, and another zero could have counted. Its energy hasn't been tested against measurement."], "caution": "The crystal's structure or ground state is in some doubt; see the notes after the results.", "values": {"unscreened_plasma_energy_of_free_electrons_eV": 2.56, "least_unscreened_plasma_energy_over_polarisations_eV": 0.9, "polarisation_of_plasmon_and_onset": "across c", "lowest_plasmon_eV": 11.71, "interband_onset_eV": null, "reflectance_percent": {"450 nm": 59, "550 nm": 64, "633 nm": 62, "650 nm": 61}, "permittivity_at_633_nm": {"ε1": 0.47, "ε2": 36}, "dip_in_reflectance": {"wavelength_nm": 400, "reflectance_percent": 56}, "interband_ε2": {"0.5 eV": 13, "0.75 eV": 11, "1 eV": 15, "1.25 eV": 24, "1.5 eV": 28, "2 eV": 34, "3 eV": 14, "5 eV": 4.1}, "colour_CIELAB": {"L*": 83, "a*": -2, "b*": 3, "C*": 4}, "sunlight_absorbed_by_an_opaque_piece_percent": 42, "daylight_through_a_10_nm_film_percent": 16, "width_of_hyperbolic_range_eV": 0.34, "absorption_of_a_small_sphere_in_water_um2_per_um3": {"400 to 700 nm": 13, "700 to 1350 nm": 3.5}, "mean_interband_ε2_from_800_to_2500_nm": 18}, "structure": {"origin_choice": 2, "cell": {"a": 4.474, "c": 7.87}, "sites": [["Sr", "2c", 0.25, 0.25, 0.3246], ["Al", "2a", 0.75, 0.25, 0], ["Al", "2c", 0.25, 0.25, 0.7973]], "relaxed_in": "r²SCAN", "starting_structure": "a calculated one from the Alexandria database"}, "ground_state": {"method": "r²SCAN", "program": "dft", "energy_above_hull_meV_per_atom": 17, "magnetic_order": "none"}, "notes_on_the_results": {"notes": ["The free electrons' plasma energy is 2.56 eV (3.1 across c and 0.9 along c). The plasmon is given for light polarised across c, where the crystal conducts best. That polarisation's ε₁ first rises through zero at 0.79 eV, but with an ε₂ of 17 that is too damped to count as a plasmon. The lowest zero that is sharp, or has little loss, is the plasmon at 11.71 eV.", "Up to 8 eV, the mean ε₂ of the transitions between bands has a local peak of 36 at 1.9 eV. For light polarised across c, the ε₂ of the transitions between bands is already over 1 at 0.3 eV, the lowest energy that is looked at, so no onset is given. A clear window, in which it stays under 1 just above the plasmon, is looked for only where the plasmon lies under 5 eV.", "At 633 nm, by axis, ε is −1.6 + 39i across c and 4.5 + 29i along c. Depending on the polarisation, it reflects 64% across c and 58% along c, a contrast of 7 points by the unrounded values.", "The absorption of a small sphere of it in water has no strong, clear peak between 0.5 and 5 eV, but rises to 132 μm² per μm³ by 5 eV. The sphere's plasmon needs ε₁ near −3.5 and a small ε₂.", "From 0.3 eV, the lowest energy that is looked at, to 0.64 eV the crystal is hyperbolic: ε₁ is negative for one polarisation and positive for another, and in both larger in size than ε₂. The loss matters least at 0.44 eV, where ε is −77 + 35i across c and 20 + 4.9i along c. Its upper end is set by the negative ε₁, and just beyond it ε is −15 + 16i across c.", "The remaining notes are on the crystal's structure and ground state.", "The crystal lies 17 meV per atom above another structure of this formula, one from the Materials Project in space group Imma."]}, "run_times": {"this_property": ["r²SCAN single point with independent-particle optics (6 atoms, 384 k-points, 192-point k-mesh for the optics, 71 bands, k·p interpolation between the k-points): 42 s on 4 vCPUs (Intel Xeon)."]}}